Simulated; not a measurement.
{"formula": "CdSe", "space_group": "F-43m", "property": "point defect", "of": {"defect": "Ni on Cd's site"}, "method": {"name": "HSE06 supercell at one k-point, with the atoms held where r²SCAN+rVV10 left them after a search in PBEsol, and corrected for its size", "program": "VASP 6.6.1, with our DFT code for the band gap and the permittivities, and pydefect 0.10.1 for the correction", "known_error": "Twelve levels of V to Ni in five semiconductors, none an oxide or halide, lay 0.2 eV too near the valence band on average and up to 0.75."}, "notes": ["Charges from +2 to −2 were calculated, in a supercell of 54 atoms whose images lie 12.9 Å apart. There, at one mean-value k-point, away from Γ, VASP relaxed 21 defect structures with PBEsol, and then, with r²SCAN+rVV10, the best at each charge that the defect held. A relaxation stops, often at its first step in the second functional, once it is predicted to gain under 4 meV more in the first or 8 meV in the second, and that gain is counted. One that runs out of steps may have up to 50 meV left. The size correction (after Kumagai and Oba) uses a static permittivity of 9.9.", "Where Ni has a partly filled d or f shell, its levels are less sure, since its structures and spins are r²SCAN's, and a hybrid too can misplace such a shell.", "An electron that might trap itself beside it wasn't sought. Places off the site weren't searched at a charge of 0, and so small an ion may lie lower at one. Only the nearest neighbours are listed, so longer bonds may be left out."], "caution": "The crystal's structure or ground state is in some doubt; see the notes after the results.", "values": {"host_band_gap_eV": 1.52, "stable_charges": [0], "transition_levels": []}, "structure": {"cell": {"a": 6.101}, "sites": [["Cd", "4a", 0, 0, 0], ["Se", "4c", 0.25, 0.25, 0.25]], "relaxed_in": "r²SCAN+rVV10", "starting_structure": "a calculated one from the Materials Project"}, "ground_state": {"method": "r²SCAN+rVV10", "program": "our DFT code", "energy_above_hull_meV_per_atom": 0, "magnetic_order": "none"}, "notes_on_the_results": {"notes": ["VASP then ran HSE06 on three of the defect's structures and on the perfect cell, with the atoms held. Those are the states that were stable in r²SCAN or might become so, and the hybrid hasn't tested any other charge. The valence-band top is the perfect cell's highest level, moved by r²SCAN's step from its k-point to the true top, and the gap of 1.5 eV is HSE06's by our DFT code.", "The defect is neutral at every Fermi level, with no level found in the gap. No positive state was found to be stable in the gap (though the crossing (+1/0) lies only 0.22 eV inside the valence band). No negative state was found to be stable in the gap (though the crossing (0/−1) lies only 0.30 eV inside the conduction band).", "Counting from the valence-band top, the study from r²SCAN+rVV10's energies, in the same gap, has (+1/0) at 0.15 eV.", "At a charge of 0, with two unpaired electrons and 87% of the atoms' spin on one Ni, it has 4 Se at 2.41 to 2.44 Å, where Cd had 4 Se at 2.64 Å.", "The remaining notes are on the crystal's structure and ground state.", "At its size, the gap in r²SCAN+rVV10 is typically 20 to 40% too narrow, by our tests, and can be under half the real one."]}, "run_times": {"this_property": ["Our DFT code, r²SCAN single point, 2 runs (2 atoms): 3 s (6×6×6 k-mesh) and 4 s (9×9×9 k-mesh) on 4 vCPUs (Intel Xeon).", "Our DFT code, r²SCAN single point with band energies, 3 runs (2 atoms): from 3 s (6×6×6 k-mesh, bands at 2 k-points) to 4 s (7×7×7 k-mesh, bands at 4 k-points) on 4 vCPUs, summing to 11 s.", "Our DFT code, HSE06 single point with band energies (2 atoms, 7×7×7 k-mesh, bands at 1 k-point): 12 s on 16 vCPUs (AMD EPYC).", "Our DFT code, r²SCAN DFPT Γ-point phonons, permittivity and Born charges with their ground state (2 atoms, 7×7×7 k-mesh, 10×10×10 k-mesh for the density and further k-points of its own for the field's response): 19 s on 4 vCPUs (AMD EPYC).", "pydefect, finite-size charge corrections, 24 runs: 2 to 3 s each on 4 vCPUs, summing to 52 s.", "Its runs, timed or not, include those on the perfect crystal, and the semilocal search for the defect's structures."]}}